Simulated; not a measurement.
{"material": "amorphous SiO₂/largely crystalline HfO₂ with an oxide layer of Tc", "family": "dipole layers between amorphous silica and largely crystalline hafnia", "design": {"dopant": "Tc", "codopant": null, "share": 50}, "added_cations_1e14_per_cm2": {"Tc": 7.26}, "method": "Learned potentials made this structure. NEP89 quenched the two films, and PET-MAD relaxed them, and then, with every mass set to 25 u, melted the middle of the stack at 5000 K, held it at 3200 K for 4.5 ps, cooled it to 1400 K in 9 ps and then to 100 K, and relaxed it. r²SCAN at 500 eV (PAW, Γ point, dipole correction) then relaxed it for up to 12 steps, towards 0.12 eV/Å. Atoms tagged 0 stayed where the potentials put them, and those tagged 2 moved as one body. The undoped stacks' and crystalline oxides' values were calculated beforehand in the DFT code, with the same PAW files. A threshold shift is the vacuum step of a blank, which is the same stack with a layer of HfO₂, less this stack's. In trials with Tc alone, no chain of bonds joined the silica to the hafnia in 8 of 11 cells. The shift of such a cell is that of two separate faces with the oxide between them, and not of a bonded gate stack.", "check_against_measurements": "This method missed its check: for six elements, differences between mean shifts were 0.32 V off, where 0.25 was allowed and predicting no change gives 0.44. That supports a large change's direction, and not its size. The other quantities are unchecked. No measured shift was compared for Tc.", "limits": "There is no silicon channel, gate metal or fixed charge, and the layer was put at the interface by hand. The potentials have no explicit long-range electrostatics. PET-MAD's energies favour large dipoles more than r²SCAN's do, so it probably exaggerates differences between layers. The slab's free faces can set its gap. The melt's height is fixed by an assumed volume for each oxide, which the added thickness mostly repeats.", "note": "This is one small glass. Its step scatters from glass to glass by 0.6 to 1.2 V, depending on the layer, so only the mean of many is a prediction. A state's shares are as the DFT code divides it among the atoms, and another division would give other shares.", "zero_of_the_shifts": "The blank only adds HfO₂ to HfO₂, which should shift nothing, yet its vacuum step lies 0.26 ± 0.05 V from that of the stack with no layer, for an unknown cause. So the zero of these shifts is unsure by about that much, and those from the blank were mostly more negative than the measured ones.", "r2SCAN": {"vacuum_step_hafnia_less_silica_eV": -1.859, "slab_gap_eV": 0.357, "highest_filled_state_shares": {"Si": 0.0, "O": 0.95, "Hf": 0.05, "Tc": 0.0}, "lowest_empty_state_shares": {"Si": 0.0, "O": 0.47, "Hf": 0.03, "Tc": 0.5}, "threshold_shift_V": 0.698, "largest_force_left_eV_per_angstrom": 2.013, "dopants": {"Tc": {"effective_coordination_number": 3.93, "oxygen_bond_angstrom": 1.723, "share_of_its_oxygens_on_Si": 0.0, "share_of_its_oxygens_on_Hf": 0.52}}, "Si_O_Si_bridges": 48, "oxygens_on_one_Si": 0, "O_O_bonds": 0}, "structure_from_the_learned_potentials": {"cell_angstrom": [10.5, 10.5, 33.0], "elements": "Si Si O O Si O Si O Si Si O O O O O O Si O O Si O O Si O O O O O Si O O O O Si O O Si Si O O Si O Si Si O O Si Si O O O O O O Si O O O O O O O Si O O Si O Si Si O O Si O O O O O O Hf O Hf O O O Hf O O O O O O O Hf O O Hf O O O Hf O Hf Hf Hf Hf O Hf O Hf Hf O Hf O O O O O Hf O O Hf Hf O O Hf Hf O O O O O O O O O Hf Hf O O O Hf O Hf Hf O Tc O Tc O O O O Tc O O Tc O O Tc O O O Tc O O O Tc O O O O O O O O O O O Tc O", "tags": "010100001110000111011110010011111110011000011100010101100011100111101110222111122111211111221222111121221221211221212112212121111211122211211112111111111111111111111111111111111111", "positions_angstrom": [[4.026, 0.804, 6.288], [7.99, 3.716, 12.002], [7.85, 9.579, 5.442], [7.72, 6.654, 10.101], [6.425, 9.243, 6.2], [7.815, 1.216, 8.656], [9.622, 6.257, 6.118], [5.628, 2.714, 8.936], [4.769, 7.787, 10.963], [2.706, 2.58, 10.635], [1.197, 5.474, 11.808], [0.784, 2.546, 5.597], [5.471, 4.987, 5.649], [0.204, 5.222, 5.417], [9.85, 6.064, 7.736], [5.338, 7.625, 9.443], [6.924, 2.104, 9.687], [1.778, 10.097, 9.83], [6.724, 6.075, 7.71], [6.394, 6.414, 9.218], [10.366, 4.393, 9.856], [3.57, 3.904, 10.341], [0.373, 4.132, 11.394], [9.876, 7.841, 5.77], [8.093, 5.905, 5.608], [4.465, 9.354, 11.162], [2.8, 4.302, 5.537], [1.184, 4.244, 7.61], [7.478, 6.773, 11.717], [7.755, 3.284, 10.434], [1.531, 6.301, 9.324], [2.221, 2.086, 9.19], [7.18, 2.549, 12.854], [4.724, 4.03, 9.22], [5.681, 5.128, 9.868], [3.598, 0.368, 7.822], [8.024, 10.09, 8.566], [1.876, 6.633, 10.894], [5.955, 7.316, 11.983], [4.524, 2.376, 6.132], [1.084, 0.961, 5.901], [5.212, 10.276, 5.816], [9.383, 9.387, 6.012], [8.737, 9.477, 11.638], [9.593, 3.712, 12.28], [3.691, 1.487, 11.255], [1.238, 4.073, 5.998], [2.177, 0.593, 8.61], [4.113, 4.438, 7.789], [6.374, 1.102, 10.819], [6.049, 7.687, 5.801], [3.46, 6.85, 11.147], [2.629, 0.649, 5.42], [8.261, 9.539, 10.071], [6.646, 1.045, 12.417], [6.734, 9.429, 7.802], [9.28, 9.691, 7.617], [1.032, 0.646, 7.488], [3.851, 1.405, 16.062], [1.412, 2.894, 11.526], [1.184, 8.018, 11.308], [10.432, 10.447, 5.319], [4.257, 4.004, 6.232], [7.825, 10.439, 12.592], [7.573, 5.265, 12.335], [1.293, 9.615, 11.333], [10.269, 10.05, 11.709], [0.467, 5.274, 8.63], [3.946, 0.108, 12.043], [8.537, 7.934, 12.172], [2.406, 10.144, 12.43], [6.55, 6.152, 6.115], [5.414, 9.813, 26.869], [7.879, 8.394, 25.526], [2.864, 9.937, 26.982], [1.741, 10.3, 15.363], [1.87, 3.269, 23.258], [0.207, 1.186, 25.015], [0.738, 3.291, 21.684], [10.387, 9.964, 27.025], [9.715, 1.39, 26.672], [4.023, 2.851, 21.684], [0.203, 8.209, 25.004], [1.318, 3.415, 14.549], [9.482, 4.727, 26.539], [7.405, 4.584, 21.46], [4.935, 5.192, 21.509], [1.357, 6.597, 19.578], [6.911, 0.144, 23.336], [0.061, 4.848, 24.866], [2.975, 6.594, 26.91], [7.903, 4.542, 25.355], [2.121, 4.689, 18.973], [0.479, 3.053, 26.819], [8.348, 6.42, 27.0], [6.635, 9.998, 25.299], [0.825, 3.169, 19.61], [4.117, 10.49, 22.78], [5.132, 5.492, 24.758], [3.593, 4.525, 22.992], [5.443, 1.338, 25.063], [3.718, 8.626, 23.03], [4.118, 8.276, 26.42], [1.808, 3.049, 25.293], [2.434, 8.257, 19.142], [2.631, 8.303, 25.006], [1.52, 10.0, 25.376], [1.047, 8.325, 17.373], [4.17, 1.09, 26.673], [7.999, 1.282, 22.087], [9.276, 5.109, 19.143], [9.54, 8.069, 26.577], [0.288, 6.48, 26.881], [5.14, 8.526, 24.664], [2.709, 4.841, 25.066], [4.665, 0.578, 19.644], [5.696, 1.78, 27.681], [5.17, 1.675, 23.035], [5.129, 7.768, 22.083], [8.566, 3.0, 27.381], [6.844, 6.368, 25.483], [0.105, 1.281, 19.237], [7.954, 0.91, 25.951], [1.591, 9.812, 23.122], [4.238, 4.977, 26.574], [6.501, 6.434, 21.77], [9.596, 10.349, 22.364], [6.451, 2.226, 18.521], [7.207, 7.051, 19.954], [3.394, 3.054, 26.744], [4.418, 3.193, 24.092], [10.228, 5.118, 22.082], [6.536, 4.649, 18.858], [5.467, 6.806, 26.857], [2.648, 1.185, 25.152], [1.602, 6.504, 25.312], [1.115, 6.508, 21.617], [0.865, 9.749, 19.699], [5.926, 4.333, 27.361], [0.889, 1.158, 21.159], [8.423, 4.335, 23.145], [7.229, 2.733, 23.475], [5.343, 3.52, 20.339], [6.756, 2.847, 26.441], [9.377, 3.731, 15.711], [5.676, 9.748, 19.508], [8.742, 1.071, 19.992], [7.804, 5.825, 18.754], [5.401, 5.737, 16.308], [4.229, 8.164, 15.754], [3.842, 3.821, 19.029], [1.445, 1.471, 17.579], [2.57, 0.498, 16.64], [0.176, 5.935, 14.825], [7.485, 1.234, 16.247], [7.784, 1.388, 17.883], [1.2, 4.57, 17.178], [7.822, 6.278, 17.156], [0.404, 4.427, 15.543], [10.34, 8.158, 21.564], [6.664, 9.684, 20.871], [2.17, 4.791, 21.133], [3.952, 6.572, 16.262], [7.558, 6.31, 23.465], [9.486, 2.67, 22.408], [9.56, 0.009, 17.678], [9.868, 8.764, 17.404], [4.616, 8.351, 19.354], [6.827, 10.053, 18.19], [6.319, 1.925, 21.211], [2.361, 6.534, 23.192], [5.206, 0.516, 13.041], [2.463, 8.382, 21.184], [3.133, 9.778, 17.782], [9.132, 2.459, 17.942], [9.147, 8.345, 15.968], [2.949, 5.806, 15.15], [3.188, 6.557, 17.941], [0.595, 9.789, 21.684], [9.193, 7.876, 18.668]]}, "structure_after_r2SCAN": {"cell_angstrom": [10.5, 10.5, 33.0], "elements": "Si Si O O Si O Si O Si Si O O O O O O Si O O Si O O Si O O O O O Si O O O O Si O O Si Si O O Si O Si Si O O Si Si O O O O O O Si O O O O O O O Si O O Si O Si Si O O Si O O O O O O Hf O Hf O O O Hf O O O O O O O Hf O O Hf O O O Hf O Hf Hf Hf Hf O Hf O Hf Hf O Hf O O O O O Hf O O Hf Hf O O Hf Hf O O O O O O O O O Hf Hf O O O Hf O Hf Hf O Tc O Tc O O O O Tc O O Tc O O Tc O O O Tc O O O Tc O O O O O O O O O O O Tc O", "tags": "010100001110000111011110010011111110011000011100010101100011100111101110222111122111211111221222111121221221211221212112212121111211122211211112111111111111111111111111111111111111", "positions_angstrom": [[4.026, 0.804, 6.288], [7.978, 3.72, 11.995], [7.85, 9.579, 5.442], [7.714, 6.651, 10.098], [6.425, 9.243, 6.2], [7.815, 1.216, 8.656], [9.622, 6.257, 6.118], [5.628, 2.714, 8.936], [4.763, 7.795, 10.947], [2.695, 2.587, 10.635], [1.193, 5.484, 11.802], [0.784, 2.546, 5.597], [5.471, 4.987, 5.649], [0.204, 5.222, 5.417], [9.85, 6.064, 7.736], [5.334, 7.628, 9.434], [6.921, 2.098, 9.68], [1.788, 10.1, 9.839], [6.724, 6.075, 7.71], [6.387, 6.412, 9.212], [10.36, 4.394, 9.856], [3.566, 3.902, 10.339], [0.369, 4.142, 11.388], [9.876, 7.841, 5.77], [8.093, 5.905, 5.608], [4.462, 9.361, 11.16], [2.8, 4.302, 5.537], [1.184, 4.244, 7.61], [7.472, 6.781, 11.708], [7.748, 3.277, 10.438], [1.534, 6.298, 9.323], [2.212, 2.085, 9.197], [7.18, 2.547, 12.856], [4.72, 4.027, 9.216], [5.669, 5.132, 9.867], [3.598, 0.368, 7.822], [8.024, 10.09, 8.566], [1.875, 6.641, 10.885], [5.95, 7.327, 11.967], [4.524, 2.376, 6.132], [1.084, 0.961, 5.901], [5.212, 10.276, 5.816], [9.383, 9.387, 6.012], [8.732, 9.476, 11.632], [9.581, 3.734, 12.276], [3.668, 1.496, 11.277], [1.238, 4.073, 5.998], [2.177, 0.593, 8.61], [4.113, 4.438, 7.789], [6.363, 1.104, 10.819], [6.049, 7.687, 5.801], [3.459, 6.856, 11.144], [2.629, 0.649, 5.42], [8.25, 9.538, 10.074], [6.639, 1.044, 12.409], [6.734, 9.429, 7.802], [9.28, 9.691, 7.617], [1.032, 0.646, 7.488], [4.141, 2.224, 16.461], [1.405, 2.903, 11.537], [1.182, 8.021, 11.309], [10.432, 10.447, 5.319], [4.257, 4.004, 6.232], [7.818, 10.44, 12.59], [7.557, 5.27, 12.33], [1.29, 9.616, 11.331], [10.264, 10.044, 11.713], [0.467, 5.274, 8.63], [3.937, 0.109, 12.038], [8.53, 7.936, 12.176], [2.403, 10.13, 12.444], [6.55, 6.152, 6.115], [4.746, 10.505, 26.846], [7.212, 9.086, 25.503], [2.197, 10.629, 26.959], [2.082, 11.383, 15.26], [1.317, 3.951, 23.211], [-0.474, 1.881, 24.978], [0.246, 4.054, 21.597], [9.72, 10.656, 27.002], [9.048, 2.082, 26.649], [3.63, 3.705, 21.73], [-0.467, 8.896, 24.979], [1.31, 4.248, 14.46], [8.815, 5.419, 26.516], [6.864, 5.335, 21.503], [4.42, 6.075, 21.605], [1.058, 7.346, 19.484], [6.306, 0.87, 23.366], [-0.667, 5.51, 24.783], [2.308, 7.286, 26.887], [7.236, 5.234, 25.332], [1.867, 5.45, 18.929], [-0.188, 3.745, 26.796], [7.681, 7.112, 26.977], [5.968, 10.69, 25.276], [0.519, 3.936, 19.536], [3.496, 11.247, 22.794], [4.417, 6.306, 24.688], [3.089, 5.304, 23.046], [4.776, 2.03, 25.04], [3.186, 9.351, 23.002], [3.451, 8.968, 26.398], [1.141, 3.741, 25.27], [2.2, 8.938, 19.093], [1.964, 8.995, 24.983], [0.853, 10.692, 25.353], [0.965, 8.948, 17.264], [3.503, 1.782, 26.65], [7.448, 2.006, 22.216], [8.638, 6.156, 18.708], [8.873, 8.761, 26.554], [-0.379, 7.172, 26.858], [4.495, 9.238, 24.665], [2.042, 5.533, 25.042], [4.058, 1.346, 19.878], [5.029, 2.472, 27.658], [4.58, 2.406, 23.045], [4.758, 8.685, 22.126], [7.899, 3.692, 27.358], [6.177, 7.06, 25.46], [-0.006, 2.046, 18.958], [7.287, 1.602, 25.928], [0.963, 10.5, 23.031], [3.571, 5.669, 26.552], [6.042, 7.276, 21.781], [9.069, 11.099, 22.117], [6.362, 3.426, 18.682], [7.12, 8.082, 20.211], [2.728, 3.746, 26.721], [3.944, 3.973, 24.162], [9.752, 5.891, 22.002], [5.871, 6.016, 19.1], [4.8, 7.498, 26.834], [1.981, 1.877, 25.129], [0.935, 7.196, 25.289], [0.678, 7.224, 21.506], [0.669, 10.507, 19.573], [5.26, 5.025, 27.338], [0.432, 1.884, 21.011], [7.961, 5.082, 23.166], [6.839, 3.413, 23.566], [5.034, 4.408, 20.464], [6.089, 3.539, 26.418], [9.308, 4.407, 15.547], [5.222, 10.65, 19.62], [8.424, 1.576, 19.482], [7.224, 7.039, 18.737], [4.984, 5.933, 16.286], [4.61, 8.629, 16.03], [3.562, 4.574, 19.074], [1.588, 2.278, 17.663], [2.75, 1.34, 16.711], [0.02, 6.7, 14.776], [7.246, 1.88, 16.543], [7.606, 2.41, 18.098], [1.08, 5.281, 17.089], [6.906, 7.749, 17.256], [0.3, 5.181, 15.434], [9.927, 8.929, 21.236], [6.362, 10.672, 20.881], [1.728, 5.535, 21.118], [3.848, 7.142, 16.315], [7.023, 7.03, 23.482], [8.953, 3.426, 22.21], [9.811, 0.789, 17.298], [9.824, 9.535, 17.135], [4.358, 9.111, 19.459], [6.156, 11.06, 18.243], [5.895, 2.715, 21.262], [1.809, 7.272, 23.168], [5.198, 0.523, 13.042], [2.057, 9.069, 21.149], [3.058, 10.416, 17.696], [9.071, 3.333, 17.864], [9.142, 9.084, 15.691], [2.711, 6.895, 15.063], [3.051, 7.234, 17.99], [0.088, 10.545, 21.519], [8.891, 8.892, 18.422]]}, "run_times": ["melt and quench of 2 cells with the learned potential PET-MAD, 64 runs (180 atoms): 2,883 to 8,793 s each on 4 vCPUs (AMD EPYC, Intel Xeon).", "r²SCAN relaxation, 114 runs (180 atoms): 167 to 1,161 s each on 16 vCPUs (AMD EPYC, Intel Xeon).", "HSE06 single point, 4 runs (180 atoms): 916 to 1,909 s each on 16 vCPUs (AMD EPYC, Intel Xeon).", "r²SCAN relaxation (180 atoms): 895 s on 16 vCPUs (AMD EPYC)."]}